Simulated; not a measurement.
{"formula": "ZnIn2Te3Se", "space_group": "P1", "property": "point defect", "of": {"defect": "N on Te's site", "site": ["Te", "1a", 0.393, 0.3567, 0.7263]}, "method": {"name": "HSE06 supercell at one k-point, with the atoms held where r²SCAN+rVV10 left them after a search in PBEsol, and corrected for its size", "program": "VASP 6.6.1, with our DFT code for the band gap and the permittivities, and pydefect 0.10.1 for the correction", "known_error": "Only two deep acceptors' levels were checked, which were 0.06 and 0.13 eV deeper than measured; it binds localised holes less deeply than our study in r²SCAN, by up to 2 eV in the widest gaps."}, "notes": ["Only the nearest neighbours are listed, so longer bonds may be left out.", "The remaining notes are on the crystal's structure and ground state.", "The gap in r²SCAN+rVV10 is typically 20 to 30% too narrow, by our tests.", "With spin–orbit coupling a gap in r²SCAN+rVV10 is usually too narrow, so it needn't be nearer the real one than the gap without."], "values": {"host_band_gap_eV": 1.64, "stable_charges": [0, -1], "further_charges_may_be_stable": true, "transition_levels": [{"charges": "0/-1", "above_valence_band_eV": 0.37, "below_conduction_band_eV": 1.28}]}, "structure": {"cell": {"a": 6.047, "b": 6.06, "c": 7.409, "alpha": 65.96, "beta": 65.98, "gamma": 89.43}, "sites": [["Zn", "1a", 0, 0, 0], ["In", "1a", 0.2355, 0.7572, 0.4841], ["In", "1a", 0.4818, 0.5195, 0.9975], ["Te", "1a", 0.393, 0.3567, 0.7263], ["Te", "1a", 0.6425, 0.1416, 0.2621], ["Te", "1a", 0.8585, 0.9348, 0.7283], ["Se", "1a", 0.0877, 0.6283, 0.247]], "relaxed_in": "r²SCAN+rVV10", "starting_structure": "a calculated one from the Open Quantum Materials Database"}, "ground_state": {"method": "r²SCAN+rVV10", "program": "our DFT code", "energy_above_hull_meV_per_atom": 9, "magnetic_order": "none"}, "notes_on_the_results": {"notes": ["Charges from +1 to −1 were calculated, in a supercell of 49 atoms whose images lie 11.3 Å apart. There, at one mean-value k-point, away from Γ, VASP relaxed twelve defect structures with PBEsol, and then, with r²SCAN+rVV10, the best at each charge that the defect held. A relaxation stops, often at its first step in the second functional, once it is predicted to gain under 4 meV more in the first or 8 meV in the second, and that gain is counted. One that runs out of steps may have up to 50 meV left. The size correction (after Kumagai and Oba) uses a static permittivity of 11.1 to 11.8 by axis. Of three sites it is on the one that is lowest at a charge of −1, by 0.02 and 0.10 eV in PBEsol. Its other charges were started only there, and on another site its levels may differ.", "VASP then ran HSE06 on three of the defect's structures and on the perfect cell, with the atoms held. Those are the states that were stable in r²SCAN or might become so, and the hybrid hasn't tested any other charge. The valence-band top is the perfect cell's highest level, moved by r²SCAN's step from its k-point to the true top, and the gap of 1.6 eV is HSE06's by our DFT code. These values leave out spin–orbit coupling, which narrows the ground state's gap by 0.21 eV.", "As the Fermi level rises through the gap, the defect's charge goes from 0 to −1. (0/−1) lies 0.37 eV above the valence-band top and 1.28 eV below the conduction-band bottom. No positive state was found to be stable in the gap (but no starting structure put a second hole into the first one's distortion).", "Counting from the valence-band top, the study from r²SCAN+rVV10's energies, in the same gap, has (0/−1) at 0.38 eV. That study's energy at a charge of 0 isn't plain r²SCAN's, whose self-interaction tends to spread a carrier. The trapped hole's energy is taken from its orbital, as calculated in the same structure without that carrier.", "At a charge of −1, it has 1 Zn at 1.92 Å and 2 In at 2.10 Å, where Te had 1 Zn at 2.65 Å and 2 In at 2.79 Å, and lies 0.6 Å off the site. At a charge of 0, with one unpaired electron and 75% of the atoms' spin on one N, it has 1 Zn at 1.95 Å and 2 In at 2.15 Å, where Te had 1 Zn at 2.65 Å and 2 In at 2.79 Å, and lies 0.8 Å off the site.", "With self-interaction taken out, the study in r²SCAN traps a hole 0.38 eV from the valence-band top, at a charge of 0. Methods can differ by half an eV or more on such a carrier, even on one structure."]}, "run_times": {"this_property": ["Our DFT code, r²SCAN single point, 2 runs (7 atoms): 15 s (48 k-points) and 35 s (180 k-points) on 4 vCPUs (AMD EPYC).", "Our DFT code, r²SCAN single point with band energies (7 atoms, 48 k-points, bands at 196 k-points): 14 s on 16 vCPUs (AMD EPYC).", "Our DFT code, r²SCAN single point with band energies (7 atoms, 48 k-points, bands at 22 k-points): 16 s on 4 vCPUs (AMD EPYC).", "Our DFT code, HSE06 single point with band energies (7 atoms, 100 k-points, bands at 3 k-points): 2.4 min on 32 vCPUs (Intel Xeon).", "Our DFT code, r²SCAN single point with band energies (7 atoms, 100 k-points, bands at 4 k-points): 20 s on 4 vCPUs (Intel Xeon).", "Our DFT code, r²SCAN DFPT Γ-point phonons, permittivity and Born charges with their ground state (7 atoms, 120 k-points, 448-point k-mesh for the density and further k-points of its own for the field's response): 4.7 min on 16 vCPUs (Intel Xeon).", "pydefect, finite-size charge corrections, 18 runs: 2 s each on 4 vCPUs (Intel Xeon), summing to 36 s.", "Its runs, timed or not, include those on the perfect crystal, and the semilocal search for the defect's structures."]}}